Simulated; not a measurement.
{"formula": "MgHg4Se5", "space_group": "I-4m2", "property": "electronic permittivity and Born charges", "method": {"name": "HSE06 perturbation theory, with the ions held, on the structure from r²SCAN+rVV10", "program": "dft", "known_error": "In our tests of HSE06 on 19 crystals without moments, the electronic permittivity was typically 2% from the measured one, and at worst 35% too low."}, "notes": ["HSE06, or a U, can also open a gap in a crystal that is really a metal, and an insulator's response then doesn't apply to it.", "The structure's stability wasn't tested in HSE06.", "The remaining notes are on the crystal's structure and ground state.", "The ground state's two gaps alone don't show whether spin–orbit coupling has inverted the bands."], "caution": "Some of these results are doubtful; see the notes after them.", "structure": {"cell": {"a": 4.323, "c": 30.367}, "sites": [["Mg", "2a", 0, 0, 0], ["Hg", "4e", 0, 0, 0.199], ["Hg", "4e", 0, 0, 0.403], ["Se", "2c", 0, 0.5, 0.25], ["Se", "4f", 0, 0.5, 0.0457], ["Se", "4f", 0, 0.5, 0.6481]], "relaxed_in": "r²SCAN+rVV10", "starting_structure": "a calculated one, made by putting other elements into a structure from the Materials Project or the Crystallography Open Database and relaxing it with the learned potential PET-OMat"}, "values": {"electronic_permittivity": null, "refractive_index": null, "principal_refractive_indices": null, "birefringence": null, "reflectance_below_the_gap": null, "electronic_polarisability_Å3_per_formula_unit": null, "electronic_permittivity_tensor": null, "born_charges_e": null}, "ground_state": {"method": "r²SCAN+rVV10", "program": "dft", "energy_above_hull_meV_per_atom": 31, "magnetic_order": "none"}, "notes_on_the_results": {"notes": ["The numbers that follow are only as calculated, and are too unsure to count as results. The response to a field didn't converge with the k-points of our usual mesh, and no finer one was run.", "Electronic permittivity ε∞, with the ions held: 8.83 in the plane of a and b and 7.82 along c, with a mean of 8.50. Well below the gap and above the vibrations, the mean gives a refractive index of 2.915, and the birefringence is 0.176, with the lower index for a field along c.", "Born charges in e, as means over directions: Mg +2.10 (principal values +1.77, +1.77 and +2.77), Hg1 +3.01 (principal values +2.53, +3.22 and +3.29), Hg2 +3.07, Se1 −2.94 (principal values −3.17, −3.17 and −2.47), Se2 −2.77 (principal values −3.10, −3.06 and −2.16), Se3 −2.89 (principal values −3.10, −3.02 and −2.55).", "The crystal has no gap in r²SCAN+rVV10, and a separate run found one of 0.42 eV in HSE06. Band gap in HSE06, with spin–orbit coupling: 0.30 eV, against 0.42 eV without it.", "Where the gap without exact exchange is narrow or closed, as it is here, HSE06's electronic permittivity can be far off.", "The remaining notes are on the crystal's structure and ground state.", "The ground state's bands, in r²SCAN+rVV10, touch or overlap only slightly, and that functional can close a real gap."]}, "run_times": {"this_property": ["HSE06 single point (10 atoms, 25 k-points): 29 s on 16 vCPUs (AMD EPYC).", "HSE06 DFPT permittivity and Born charges with their ground state (10 atoms, 25 k-points): 9.3 min on 16 vCPUs (AMD EPYC).", "Together these used 2.6 vCPU-hours."]}}